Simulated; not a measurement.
{"step": "SiH2Br* → SiH2* + Br*", "face": "C54-TiSi₂(131)", "about": "Part of a network of reactions for the thermal atomic layer deposition of TiSi2 on itself. The slab was cut from the crystal at rev-vdW-DF2's lattice (a = 4.805, b = 8.267, c = 8.541 Å), and is 7.5 Å thick, with its lowest 50% of atoms held and Si and Ti outermost. In rev-vdW-DF2 its surface energy is 10% above that of the lowest face that was tried, (111), at chemical potentials midway between those of the film's equilibria with its two neighbouring solids. In rev-vdW-DF2's tests of this slab with Cl, CO and an adatom, a finer k-mesh than the energies' moved an energy of adsorption by up to 0.01 eV (0.8%), a wider cell (where the site was the same) by 0.008 eV (0.5%), and more held layers by 0.01 eV (0.7%), where the percentages are of those energies' mean size. By rev-vdW-DF2's static energies this ending would take up more Si even at the film's Si-poor limit, so a lone fragment here binds to a face that would probably be partly covered. The film is taken to be this form of the crystal, though it may grow in another, or be amorphous.", "method": "Plane-wave PAW DFT in our DFT code. rev-vdW-DF2 made the structures and vibrations, from starts that learned potentials proposed, and r²SCAN+rVV10, optB88-vdW and RPBE are single points on those structures. optB88-vdW is close kin to rev-vdW-DF2, so their agreement shows little, and RPBE has no dispersion, so it binds large fragments too weakly. A star marks what is adsorbed. Each fragment is alone in its cell on a clean face, where a film that grows is crowded and rough. Energies are electronic, with no zero-point energy unless they say so. The slab is Ti24Si48, with its lowest 36 atoms held, in a cell of 1.11 nm² by 25 Å, with a dipole correction. Its k-mesh is 2×2 shifted for structures and 3×3 shifted for energies, which are extrapolated from a Gaussian smearing of 0.2 eV. Each energy had a search for lower electronic states. rev-vdW-DF2's also tested for a magnet, and the other methods have spin only where it found one. Wavenumbers are with the slab held still, so by the reduced mass the stretch of a bond to one of its atoms is too low, by up to about half where that atom is much the lighter. Reactants and products are each at their lowest found, and apart, from runs that aren't among those timed here. Atoms count as bonded within 1.22 times the sum of their covalent radii plus 0.1 Å, and hollows of different stacking aren't told apart.", "search": "The learned potential PET-MAD began 18 scans and 40 guesses with the bonds half made, and refined the lowest, which it also tried at 24 other places. Another learned potential climbed from 32 copies of the lowest tops. DFT tried 2 of the lowest paths, and a lower one may exist. Moves between sites and conformers are taken to be faster than the step. One calculator jumped between all these structures, which is the likely cause of any warning on its trajectory's energy.", "known_errors": ["Against 15 barriers of small molecules on Ru, Rh, Ir and NiAl, derived from measurements (three are those of functionals that match molecular beams, one of them RPBE), the mean absolute error was 0.41 eV (46% of the mean size) in rev-vdW-DF2, 0.50 (55%) in r²SCAN+rVV10, 0.35 (39%) in optB88-vdW and 0.16 (18%) in RPBE. On average rev-vdW-DF2 put the 7 from the gas 0.56 eV (77%) too low, the 5 splittings on the surface 0.29 eV (31%) too low and the 3 recombinations 0.28 eV (22%) too high. In rev-vdW-DF2, 29 differences between them of over 0.2 eV (0.87 on average) were 58% off, and 86% had the right sign. So rev-vdW-DF2 missed our pass mark (0.2 eV and 25%, with differences under 50% off and 85% right in sign). RPBE met it. Trends between faces are barely tested. No measured case had a halogen, a precursor or a large ligand, or was on Mo or a silicide.", "A random 162 steps were searched again on PET-MAD alone, about three times as hard and from another seed. In rev-vdW-DF2 its top was over 0.1 eV lower (about 14% of a typical barrier) in 24, and that much higher in 11. Only 10 of the lower ones were converged saddles that lead to the products, and those were at most 0.5 eV lower.", "As a test of the program alone, VASP made r²SCAN+rVV10 single points on the same structures for 1099 steps of smaller fragments without spin. Its barriers differed from our DFT code's by a mean 0.004 eV (0.6% of their mean size), and by at most 0.03."], "outcome": "The top is a saddle that was converged on DFT's forces, with a negative curvature along its mode. DFT relaxations from its two sides gave the structures before and after it. Those could stop at 0.05 eV/Å, so either may be a shelf and no true minimum.", "top_above_the_reactants_eV": {"rev-vdW-DF2": 0.01, "r²SCAN+rVV10": 0.03, "optB88-vdW": 0.01, "RPBE": 0.03, "range": "0.02 eV, of values near zero (0.02 eV without RPBE)"}, "reaction_energy_eV": {"rev-vdW-DF2": -0.85, "r²SCAN+rVV10": -1.05, "optB88-vdW": -0.86, "RPBE": -0.95, "range": "0.20 eV, 22% of their mean size (0.20 eV without RPBE)", "signs": "agree"}, "rates": {"about": "By transition-state theory, at kT/h over the highest in free energy of the top and the two sides, with no tunnelling, diffusion or count of equivalent paths. Where two fragments meet, a constant is per site, and is to be multiplied by both coverages. The adsorbate's atoms vibrate harmonically on a rigid slab, with imaginary modes and those under 50 cm⁻¹ raised to that, which understates the entropy of what is loosely bound.", "°C": [200, 300, 400], "forward": {"rev-vdW-DF2_zero_point_change_to_the_top_eV": -0.01, "rev-vdW-DF2_prefactor_over_the_top_at_300_°C_per_s": "3.4e+12", "log10_rate_constant_per_s": {"rev-vdW-DF2": [12.5, 12.5, 12.5], "r²SCAN+rVV10": [12.3, 12.3, 12.4], "optB88-vdW": [12.6, 12.6, 12.6], "RPBE": [12.3, 12.4, 12.4], "range": [0.3, 0.3, 0.2], "range_without_RPBE": [0.3, 0.3, 0.2]}}, "backward": {"rev-vdW-DF2_zero_point_change_to_the_top_eV": 0.0, "rev-vdW-DF2_prefactor_over_the_top_at_300_°C_per_s": "4.0e+12", "log10_rate_constant_per_s": {"rev-vdW-DF2": [3.3, 4.9, 6.1], "r²SCAN+rVV10": [0.9, 3.0, 4.4], "optB88-vdW": [3.3, 4.9, 6.1], "RPBE": [2.1, 4.0, 5.2], "range": [2.4, 1.9, 1.7], "range_without_RPBE": [2.4, 1.9, 1.7]}}}, "in_rev-vdW-DF2": {"apart": {"SiH2Br*": "Si to 1 Si and 2 Ti; H to 1 Ti; Br to 1 Ti", "Br*": "Br to 1 Ti", "SiH2*": "Si to 3 Si and 2 Ti; H to 1 Ti"}, "along_the_path": {"before": {"eV_against_the_top_on_the_structures_mesh": -0.01, "parting_Si1–Br4_Å": 2.6, "bonded": "Si to 1 Si and 2 Ti; H to 1 Ti; Br to 1 Ti"}, "top": {"eV_against_the_top_on_the_structures_mesh": 0.0, "parting_Si1–Br4_Å": 2.83, "bonded": "Si to 2 Ti; H to 1 Ti; Br to 1 Ti"}, "after": {"eV_against_the_top_on_the_structures_mesh": -0.4, "parting_Si1–Br4_Å": 4.79, "bonded": "Si to 1 Si and 2 Ti; H to 1 Ti; Br to 1 Ti"}}, "at_the_top": {"bonds_to_the_slab_Å": {"Si1–Ti(s)": [2.5, 2.72], "H2–Ti(s)": [1.95], "Br4–Ti(s)": [2.58]}, "own_bonds_Å": {"Si1–H2": 1.6, "Si1–H3": 1.5, "Si1–Br4": 2.83}, "bader_charge_e": -0.76, "bader_charges_e": {"Si1": 1.08, "H2": -0.67, "H3": -0.61, "Br4": -0.56}, "work_function_eV": {"clean": 4.38, "with_it": 4.74}, "d_band_centre_of_the_bonded_atoms_when_clean_eV": 1.04, "largest_move_of_a_slab_atom_Å": 0.16, "wavenumbers_cm-1": "69i 57 77 139 194 266 450 543 618 1226 1603 2093", "structure_Å": "Si1 0.00 0.00 1.64; H2 -0.34 1.55 1.82; H3 0.41 -0.20 3.07; Br4 -2.70 -0.47 2.35; Ti(s) 0.75 -0.83 -0.60; Ti(s) -0.17 2.13 -0.04; Ti(s) -3.75 -1.07 0.08"}}, "run_times": ["a search for a fragment's poses with the learned potential PET-MAD (76 atoms): 134 s on 16 vCPUs (AMD EPYC).", "a search for a step's saddles with the learned potential PET-MAD (76 atoms): 568 s on 16 vCPUs (AMD EPYC).", "rev-vdW-DF2 search for a saddle and its ends in our DFT code, with the learned potential PET-MAD choosing the steps (76 atoms): 435 s on 16 vCPUs (Intel Xeon).", "rev-vdW-DF2 relaxation of a slab in our DFT code (72 atoms): 31 s on 16 vCPUs (AMD EPYC).", "rev-vdW-DF2 single point on a slab in our DFT code, with a search for lower electronic states, 3 runs (72 to 76 atoms): 14 to 344 s each on 16 vCPUs (AMD EPYC).", "r²SCAN+rVV10 single point on a slab in our DFT code, with a search for lower electronic states, 2 runs (72 to 76 atoms): 104 to 189 s each on 16 vCPUs (AMD EPYC, Intel Xeon).", "optB88-vdW single point on a slab in our DFT code, with a search for lower electronic states, 2 runs (72 to 76 atoms): 31 to 76 s each on 16 vCPUs (AMD EPYC, Intel Xeon).", "RPBE single point on a slab in our DFT code, with a search for lower electronic states, 2 runs (72 to 76 atoms): 34 to 40 s each on 16 vCPUs (Intel Xeon).", "searches for saddles and their ends with a learned potential, and not DFT (76 atoms): 17 s on one shared H100.", "rev-vdW-DF2 force constants of an adsorbate by finite differences in our DFT code (76 atoms): 641 s on 16 vCPUs (AMD EPYC)."]}